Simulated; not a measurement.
{"formula": "Cd3BeTe4", "space_group": "I-42m", "property": "lattice thermal conductivity", "of": {"temperature_K": 300}, "method": {"name": "the phonons' Boltzmann equation with three-phonon, four-phonon and isotope scattering, and wave-like tunnelling between branches, on forces from r²SCAN+rVV10", "program": "The DFT code, phono3py 4.13 and FourPhonon 1.3, with our own scripts for the force constants", "known_error": "In our test of r²SCAN near 300 K on 44 crystals that are bonded in three dimensions, it lay typically 13% above single crystals' measured values and 50% above polycrystals', and one in ten was off by a factor of 2."}, "notes": ["Cd and Be are ordered here on sites with like surroundings, over which a real sample may mix them at random. The conductivity is the ordered model's. Scattering by disorder is left out, so the disordered alloy's may be several times lower, above all where it mixes unlike masses.", "The conductivity is a mean over directions, for the perfect lattice as it is at 0 K, whether or not that survives to this temperature.", "The force constants were fitted to the forces in 140 randomly displaced supercells, with Born charges found by perturbation theory with r²SCAN.", "The strongest bonds set the cubic forces' share, which says little of a loosely held atom.", "The carriers' medians are weighted by the heat that each mode carries, and that of the free path needn't be the product of the other two. These medians follow whichever modes still carry the heat, so more scattering can raise them.", "Branches are counted from the lowest at each wavevector.", "The phonons' mesh has 1,210 wavevectors, and a listed mode's share of the heat is that of all its equivalent wavevectors together. The modes nearest Γ also stand for the longer waves that the mesh misses, so their shares, and those of the lowest frequencies, depend on the mesh. The four-phonon rates are sampled at random, so the lifetime and share of a mode that is scattered mostly that way can be far off.", "Tunnelling between branches is in the conductivity, and is left out of the shares of the heat and of the medians.", "The grains' walls are taken to scatter every phonon. The values by axis within one grain have the bulk crystal's tunnelling.", "An element's sites are numbered in the order in which the structure lists them.", "Wavevectors q are in the reciprocal axes of the conventional cell.", "The values leave out spin–orbit coupling.", "The remaining notes are on the crystal's structure and ground state.", "The gap in r²SCAN+rVV10 is typically 20 to 30% too narrow, by our tests.", "With spin–orbit coupling a gap in r²SCAN+rVV10 is usually too narrow, so it needn't be nearer the real one than the gap without."], "structure": {"cell": {"a": 6.305, "c": 12.496}, "sites": [["Cd", "2a", 0, 0, 0], ["Cd", "4d", 0, 0.5, 0.25], ["Be", "2b", 0, 0, 0.5], ["Te", "8i", 0.2248, 0.2248, 0.3857]], "relaxed_in": "r²SCAN+rVV10", "starting_structure": "a calculated one from the Alexandria database"}, "values": {"conductivity_W_per_m_K": 4.1, "conductivity_by_axis_W_per_m_K": {"a": 4.4, "b": 4.4, "c": 3.5}, "isotopically_pure_conductivity_W_per_m_K": 4.2, "conductivity_in_100_nm_grains_W_per_m_K": 2.0, "conductivity_by_axis_within_one_100_nm_grain_W_per_m_K": {"a": 2.2, "b": 2.2, "c": 1.7}, "frequency_below_which_heat_is_carried_in_100_nm_grains_cm-1": {"50%": 36, "90%": 90}, "percent_of_heat_by_the_lowest_three_branches_in_100_nm_grains": 57, "lattice_thermal_diffusivity_mm2_per_s": 3.3, "isochoric_heat_capacity_MJ_per_m3_K": 1.26, "heat_carriers": {"median_free_path_nm": 110, "median_speed_km_per_s": 1.6, "median_lifetime_ps": 60, "percent_of_heat_capacity_that_carries_half_the_heat": 0.74}, "frequency_below_which_heat_is_carried_cm-1": {"50%": 25, "90%": 62}, "percent_of_heat_by_frequency_cm-1": {"0 to 10": 10, "10 to 20": 25, "20 to 30": 24, "30 to 40": 17, "40 to 50": 7, "50 to 60": 7, "60 to 70": 2, "70 to 80": 2, "80 to 90": 1, "90 to 100": 0, "over 100": 5}, "percent_of_heat_by_branch": {"1": 29, "2": 24, "3": 23, "4": 2, "5": 4, "6": 6, "7 to 24": 12}, "modes_that_carry_the_most_heat": [{"branch": 3, "at": "q = (1/11, 0, 0)", "equivalent_wavevectors": 4, "frequency_cm-1": 16, "speed_km_per_s": 3.3, "lifetime_ps": 250, "percent_of_heat": 6.5}, {"branch": 3, "at": "q = (1/11, 0, 1/5)", "equivalent_wavevectors": 8, "frequency_cm-1": 25, "speed_km_per_s": 3.3, "lifetime_ps": 79, "percent_of_heat": 3.9}, {"branch": 1, "at": "q = (1/11, 0, 0)", "equivalent_wavevectors": 4, "frequency_cm-1": 9, "speed_km_per_s": 2.0, "lifetime_ps": 340, "percent_of_heat": 3.1}, {"branch": 3, "at": "q = (0, 0, 1/5)", "equivalent_wavevectors": 2, "frequency_cm-1": 17, "speed_km_per_s": 3.2, "lifetime_ps": 210, "percent_of_heat": 2.9}, {"branch": 2, "at": "q = (1/11, 0, 0)", "equivalent_wavevectors": 4, "frequency_cm-1": 10, "speed_km_per_s": 1.9, "lifetime_ps": 320, "percent_of_heat": 2.7}, {"branch": 1, "at": "q = (1/11, 0, 1/5)", "equivalent_wavevectors": 8, "frequency_cm-1": 10, "speed_km_per_s": 1.4, "lifetime_ps": 300, "percent_of_heat": 2.4}, {"branch": 3, "at": "q = (1/11, 1/11, 0)", "equivalent_wavevectors": 4, "frequency_cm-1": 24, "speed_km_per_s": 3.4, "lifetime_ps": 94, "percent_of_heat": 2.3}, {"branch": 1, "at": "q = (2/11, 1/11, 1/5)", "equivalent_wavevectors": 16, "frequency_cm-1": 19, "speed_km_per_s": 1.6, "lifetime_ps": 100, "percent_of_heat": 1.8}], "heat_capacity_weighted_anharmonic_linewidth_percent_of_frequency": 1.2, "cubic_forces_at_classical_thermal_displacements_percent_of_harmonic": 22, "four_phonon_percent_of_heat_carrying_phonons_scattering": 21, "tunnelling_percent_of_conductivity": 2}, "ground_state": {"method": "r²SCAN+rVV10", "program": "dft", "energy_above_hull_meV_per_atom": 15, "magnetic_order": "none"}, "notes_on_the_results": {"notes": ["The conductivity would be 48% higher without four-phonon scattering, and 1% lower in the relaxation-time approximation. The rise without four-phonon scattering is more than those collisions' share suggests, partly since it rests on modes with little other scattering, which are sampled coarsely.", "Our own correction for the longest sound waves, which phono3py's mesh samples poorly, gives 13% of the conductivity.", "Tunnelling isn't calculated again for the mean values without four-phonon scattering, with one isotope of each element and in grains, but is held at 0.08 W/(m K).", "By the fitted force constants, the lowest optical mode at Γ is 40 cm⁻¹, moving the atoms mostly perpendicular to c, with 57% of its kinetic energy on Cd (29% on Cd1 and 27% on Cd2) and 43% on Te; and the lowest mode of the waves that double the cell, at q = (1/2, 1/2, 0), is 31 cm⁻¹, moving the atoms mostly perpendicular to c, with 54% of its kinetic energy on Cd (54% on Cd2) and 46% on Te. Under 40 cm⁻¹ the fit can be off by tens of cm⁻¹, and can hide a weak instability.", "A separate calculation of its harmonic spectrum, by frozen waves, found no imaginary mode at its own wavevectors."]}, "run_times": {"this_property": ["Drawing of randomly displaced supercells: 1 s on 4 vCPUs (Intel Xeon).", "r²SCAN+rVV10 single point, 128 runs: from 10 s (24 atoms, 12 k-points) to 31 s (40 atoms, 16 k-points) on 16 vCPUs (AMD EPYC), summing to 33 min.", "r²SCAN+rVV10 single point, 16 runs (24 atoms, 9 k-points): 21 to 28 s each on 4 vCPUs (AMD EPYC), summing to 6.7 min.", "r²SCAN DFPT permittivity and Born charges with their ground state (8 atoms, 75 k-points, 6×6×6 k-mesh for the density and further k-points of its own for the field's response): 26 s on 16 vCPUs (AMD EPYC).", "phono3py and FourPhonon, phonon Boltzmann transport with three-phonon scattering and randomly sampled four-phonon processes, after a fit of force constants to given forces (8 atoms, 1,210 three-phonon q-points): 2.3 min on 16 vCPUs (Intel Xeon).", "Together these used 9.9 vCPU-hours."]}}